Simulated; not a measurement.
{"material": "amorphous Sn₉Te₇₄S₁₇", "nominal_atomic_percent": {"S": 17.0, "Sn": 9.0, "Te": 74.0}, "how_its_cells_were_made": "A learned potential (a NEP) cooled 6 melts of about 100 atoms (starting temperature 1200 K) at 0.7 K/ps, under 0.3 GPa, and another, PET-MAD, annealed them. VASP, in r²SCAN+rVV10 without spin, then relaxed each glass's atoms and volume at 0 K. The melts were cooled under a load, which was chosen to bring six trial glasses near their measured densities. So fast a quench leaves more disorder than a real glass has, and the composition may really crystallise or unmix.", "cell": "Number 4 of 6. One cell's values scatter about the glass's.", "atoms_in_the_cell": {"S": 17, "Sn": 9, "Te": 74}, "structure": {"method": "A learned potential's quench, last relaxed in r²SCAN+rVV10 by our DFT code.", "cubic_cell_side_angstrom": 15.159, "positions_angstrom": {"S": [[14.4, 10.24, 10.59], [14.59, 1.49, 4.2], [12.18, 14.04, 5.77], [13.03, 10.25, 7.18], [12.99, 3.35, 11.15], [10.72, 9.03, 9.47], [0.67, 14.89, 0.95], [9.63, 8.49, 6.03], [1.62, 3.9, 9.82], [0.58, 0.84, 12.25], [0.69, 4.76, 13.39], [7.08, 9.07, 8.59], [0.07, 12.65, 4.48], [13.07, 13.74, 13.64], [13.01, 2.3, 14.97], [0.84, 3.97, 1.71], [12.14, 14.44, 2.02]], "Sn": [[14.11, 4.55, 0.05], [0.17, 3.2, 11.68], [12.13, 10.75, 10.41], [14.4, 0.53, 14.28], [1.01, 1.69, 2.37], [13.84, 12.43, 6.51], [12.02, 8.74, 5.55], [9.21, 10.16, 7.86], [13.67, 14.43, 3.89]], "Te": [[2.52, 6.0, 3.57], [12.7, 9.64, 2.95], [0.29, 9.69, 2.79], [1.7, 7.36, 11.01], [9.27, 7.6, 2.65], [9.27, 5.74, 8.63], [3.03, 1.2, 14.11], [6.17, 14.08, 12.63], [2.29, 10.2, 13.66], [6.98, 2.9, 12.17], [10.75, 3.42, 8.91], [9.1, 13.47, 0.45], [3.58, 11.58, 5.69], [3.98, 2.93, 12.18], [4.95, 1.73, 0.97], [9.94, 9.17, 0.33], [4.11, 7.65, 9.71], [12.61, 12.56, 0.55], [8.55, 5.06, 5.94], [7.36, 0.62, 10.55], [5.18, 5.66, 2.46], [6.11, 6.93, 5.65], [3.56, 8.39, 4.66], [7.79, 0.43, 14.45], [2.47, 10.39, 10.73], [5.19, 5.17, 9.27], [7.91, 5.99, 0.8], [11.41, 10.76, 13.19], [5.66, 15.0, 6.8], [14.75, 7.42, 9.13], [11.45, 13.25, 9.37], [5.7, 12.53, 3.55], [7.04, 10.01, 3.32], [0.11, 4.77, 8.12], [11.68, 4.19, 2.88], [3.54, 1.27, 3.43], [8.73, 12.59, 9.72], [4.41, 4.96, 6.61], [8.84, 12.38, 6.06], [3.32, 13.21, 11.05], [9.95, 3.36, 12.9], [9.07, 1.42, 7.95], [5.48, 8.73, 0.85], [3.93, 1.46, 8.2], [4.04, 12.7, 1.23], [12.38, 1.0, 10.67], [7.7, 9.44, 12.65], [12.62, 6.13, 6.4], [1.77, 1.49, 6.42], [11.06, 2.2, 4.79], [15.09, 13.36, 8.85], [11.91, 7.03, 15.16], [14.86, 0.84, 8.2], [9.5, 11.33, 3.65], [6.92, 3.0, 6.96], [1.61, 7.95, 6.73], [9.07, 12.36, 12.89], [5.68, 11.18, 14.67], [4.47, 4.61, 15.14], [13.94, 5.09, 4.2], [5.05, 12.54, 7.85], [0.82, 7.71, 0.95], [2.23, 13.09, 13.61], [9.11, 0.7, 3.62], [12.16, 7.1, 12.46], [4.21, 7.28, 13.84], [7.25, 2.76, 3.3], [6.73, 6.79, 12.52], [1.65, 10.56, 7.63], [14.89, 9.03, 13.86], [10.49, 0.56, 12.83], [6.34, 10.47, 10.37], [9.67, 6.07, 11.68], [8.79, 3.39, 0.97]]}}, "density": {"method": "The volume that VASP's r²SCAN+rVV10 gave after the learned potential's quench.", "known_error": "It was about 4% under the measured density in 32 chalcogenide glasses and films.", "g_per_cm3": 5.27}, "thermal_conductivity": {"method": "Calculated by the harmonic theory of Allen and Feldman, in r²SCAN+rVV10 without spin, by our plane-wave PAW DFT code. That relaxed the cell's atoms again at its volume, to 0.003 eV/Å, and found its force constants by perturbation theory, at 300 eV and Γ. They were interpolated to 4×4×4 wavevectors. The long-ranged forces of the Born charges are left out in this cell, where the filled and empty levels at that k-point, which may be a defect's, lie within 0.5 eV, and the levels there are smeared by 0.05 eV. A mode's diffusivity sums its couplings to the others by the heat flux, and we gave that sum's delta function a Gaussian's standard deviation of 0.28 meV, which is four spacings of the lower half of the modes. The modes have Bose–Einstein statistics, and the structure is frozen at every temperature. Anharmonicity, the long free paths of sound waves, any electrons' heat and a film's interfaces are left out.", "known_error": "It usually reads low, and it failed its check on changes. For about 35 chalcogenide glasses and films at room temperature, it gave a median of about 0.75 of the measured value, and 0.6 to 1.15 for eight in ten. Most bulk selenides read about 0.7, as did Ge₂Sb₂Te₅, the best-measured film, while one laboratory's films and two Te-rich glasses mostly read high. It followed the changes among bulk Ge–Ga–Se glasses, but among like tellurides it did worse than assuming none. Other temperatures are unchecked, and many such glasses soften or crystallise below 600 K.", "at_300_k_w_per_m_k": 0.133, "along_x_y_and_z_at_300_k_w_per_m_k": [0.128, 0.129, 0.142], "by_temperature_w_per_m_k": {"100 K": 0.125, "150 K": 0.13, "200 K": 0.132, "250 K": 0.132, "300 K": 0.133, "400 K": 0.133, "500 K": 0.134, "600 K": 0.134}}, "run_times": ["r²SCAN+rVV10 relaxation, perturbation theory and Allen–Feldman sums in our DFT code (100 atoms): 2,784 s on 16 vCPUs (AMD EPYC)."]}